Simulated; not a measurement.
{"formula": "LaNiAg", "space_group": "Cmcm", "property": "relaxed structure and formation energy", "method": {"name": "r²SCAN", "program": "dft", "known_error": "On alloys and other crystals with few anions or none in our tests, it missed measured formation enthalpies by 0.05 eV per atom and volumes by 1.5% on average. Its competing phases and elements may have used any of our builds. Put on one zero, their energies agreed within 0.13 meV per atom in nine of ten, but about one magnetic run in fifty ended in another state."}, "notes": ["A learned potential took the relaxation's first steps, and DFT finished it. No distortion of lower symmetry was looked for, except any that an order of spins or orbitals brings, so the crystal may be unstable against one.", "The hull is built from a list of measured and predicted phases of these elements, in the same method. Most of those were relaxed by a learned potential and then loosely by DFT, which in a few left the potential's cell as it was.", "In our tests the cohesive energies of 22 transition metals missed by 0.4 eV per atom on average, and a compound carries its elements' errors in proportion.", "The states at the Fermi level are averaged over about 0.1 eV.", "The formation energy is relative to double hcp La, ferromagnetic fcc Ni and fcc Ag.", "Our list of phases has no other structure of this formula, so none was compared."], "values": {"formation_energy_eV_per_atom": -0.272, "energy_above_hull_meV_per_atom": 19, "cohesive_energy_eV_per_atom": 4.09, "band_gap_eV": 0.0, "states_at_fermi_level_per_eV_per_atom": 0.72, "unenhanced_sommerfeld_coefficient_mJ_per_K2_per_mol_of_atoms": 1.69, "density_g_per_cm3": 7.96, "volume_Å3_per_atom": 21.25, "magnetic_order": "none", "dimensions_of_bonding": 3, "is_polar": false, "nearest_neighbours_Å": {"Ni–Ni": 2.42, "Ni–Ag": 2.87, "La–Ni": 2.92}, "neighbours": {"La": "6 Ni (4 at 2.92 and 2 at 3.11 Å), 5 Ag (1 at 3.20 and 4 at 3.30 Å) and 6 La (2 at 3.83, 2 at 3.90 and 2 at 3.98 Å)", "Ni": "2 Ni at 2.42 Å (108° apart), 1 Ag at 2.87 Å and 6 La (4 at 2.92 and 2 at 3.11 Å)", "Ag": "1 Ni at 2.87 Å, 4 Ag at 3.05 Å and 5 La (1 at 3.20 and 4 at 3.30 Å)"}, "lowest_mixture_of_other_formulas": [{"formula": "LaAg2", "space_group": "Imma", "share_of_atoms": 0.45, "formation_energy_eV_per_atom": -0.3, "structure_is_from": "the Materials Project"}, {"formula": "La7Ni16", "space_group": "I-42m", "share_of_atoms": 0.383, "formation_energy_eV_per_atom": -0.278, "structure_is_from": "the Materials Project"}, {"formula": "La2Ni2Ag", "space_group": "Cmmm", "share_of_atoms": 0.167, "formation_energy_eV_per_atom": -0.296, "structure_is_from": "Alexandria"}], "energy_above_that_mixture_meV_per_atom": 19}, "structure": {"cell": {"a": 3.832, "b": 17.043, "c": 3.904}, "sites": [["La", "4c", 0, 0.1019, 0.25], ["Ni", "4c", 0, 0.4582, 0.25], ["Ag", "4c", 0, 0.2898, 0.25]], "relaxed_in": "r²SCAN", "before_relaxation": {"source": "a calculated one from the Alexandria database", "space_group": "Cmcm", "cell": {"a": 3.822, "b": 17.203, "c": 3.952}, "sites": [["La", "4c", 0, 0.1013, 0.25], ["Ni", "4c", 0, 0.4569, 0.25], ["Ag", "4c", 0, 0.2902, 0.25]]}}, "notes_on_the_results": {"notes": ["The relaxed crystal is itself among the listed phases, one from Alexandria.", "No lower state came from starting with parallel or opposed spins."]}, "run_times": {"relaxation_and_ground_state": ["The learned potential PET-OMat, first guess at the structure, which DFT may not use (6 atoms): 11 s on 4 vCPUs (Intel Xeon).", "r²SCAN single point, 9 runs: from 9 s (6 atoms, 270 k-points, light settings) to 36 s (12 atoms, 120 k-points, spin-polarised, light settings) on 4 vCPUs (AMD EPYC), summing to 2.6 min.", "r²SCAN single point, 3 runs (12 atoms, 120 k-points, spin-polarised, light settings): 9 to 16 s each on 16 vCPUs (AMD EPYC), summing to 37 s.", "r²SCAN relaxation (6 atoms, 320 k-points, 5 steps): 22 s on 4 vCPUs (AMD EPYC).", "r²SCAN relaxation (6 atoms, 720 k-points, 4 steps): 13 s on 16 vCPUs (AMD EPYC).", "r²SCAN single point with band energies (6 atoms, 360 k-points, bands at 292 k-points): 7 s on 16 vCPUs (AMD EPYC).", "Together these used 28 vCPU-minutes."]}}